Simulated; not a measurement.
{"formula": "Y8PSe4S3", "space_group": "R-3m", "property": "optical response and colour of a metal", "method": {"name": "r²SCAN", "program": "dft", "known_error": "In our tests on 21 metals, its reflectance near 633 nm missed the measured one by 4 percentage points in the median, but by 19 to 28 in copper, TiN and AuAl₂, and in an earlier test by 38 in VN."}, "notes": ["The spectrum is that of independent particles, without local fields or spin–orbit coupling. The free electrons' damping isn't calculated, but taken as 0.1 eV. The transitions between bands are smeared by 0.1 eV, and their lifetimes, which would smooth peaks and dips, are left out.", "A reflectance is a flat surface's at normal incidence, and the colour is that of its mirror reflection in daylight. They and ε are means over polarisations. The film is free-standing and has that mean ε, and the sunlight is AM1.5G. The sphere is far smaller than the wavelength, and a value for a range is a mean over photon energy. The dip is the lowest clear local minimum from 390 to 750 nm, and its place is only rough.", "The lowest plasmon is taken as the first energy at which ε₁ rises through zero with an ε₂ under 2, or under 5 if that zero is sharp. The strongest peak of energy loss can lie far higher."], "structure": {"cell": {"a": 7.966, "c": 19.915}, "sites": [["Y", "6c", 0, 0, 0.2586], ["Y", "18h", 0.165, 0.835, 0.0747], ["P", "3a", 0, 0, 0], ["Se", "3b", 0, 0, 0.5], ["Se", "9d", 0.5, 0, 0.5], ["S", "9e", 0.5, 0, 0]], "relaxed_in": "r²SCAN", "starting_structure": "a calculated one from the Alexandria database"}, "values": {"unscreened_plasma_energy_of_free_electrons_eV": 3.76, "least_unscreened_plasma_energy_over_polarisations_eV": 2.9, "polarisation_of_plasmon_and_onset": "across c", "lowest_plasmon_eV": 2.57, "interband_onset_eV": null, "width_of_clear_window_above_plasmon_eV": 0.0, "reflectance_percent": {"450 nm": 14, "550 nm": 51, "633 nm": 67, "650 nm": 69}, "permittivity_at_633_nm": {"ε1": -5.6, "ε2": 5.0}, "dip_in_reflectance": {"wavelength_nm": 430, "reflectance_percent": 12}, "interband_ε2": {"0.5 eV": 74, "0.75 eV": 19, "1 eV": 7.5, "1.25 eV": 17, "1.5 eV": 15, "2 eV": 4.5, "3 eV": 2.3, "5 eV": 6.5}, "plasmonic_quality_−ε1/ε2_at_633_nm": 1.1, "colour_CIELAB": {"L*": 77, "a*": 3, "b*": 49, "C*": 49}, "sunlight_absorbed_by_an_opaque_piece_percent": 41, "daylight_through_a_10_nm_film_percent": 67, "width_of_hyperbolic_range_eV": 0.43, "absorption_of_a_small_sphere_in_water_um2_per_um3": {"400 to 700 nm": 41, "700 to 1350 nm": 5.8}, "mean_interband_ε2_from_800_to_2500_nm": 20}, "ground_state": {"method": "r²SCAN", "program": "dft", "energy_above_hull_meV_per_atom": 1, "magnetic_order": "none"}, "notes_on_the_results": {"notes": ["The free electrons' plasma energy is 3.76 eV (4.1 across c and 2.9 along c). The plasmon is given for light polarised across c, where the crystal conducts best. With the transitions between bands, the lowest plasmon lies at 2.57 eV, where that polarisation's ε₁ rises through zero and ε₂, with the free electrons' part, is 1.7. By axis, the lowest plasmons are: 2.57 eV across c and none under 8 eV (a zero at 0.73 eV is too damped) along c.", "Up to 8 eV, the mean ε₂ of the transitions between bands has local peaks of 22 at 1.4 eV and 7.8 at 5.8 eV. For light polarised across c, the ε₂ of the transitions between bands is already over 1 at 0.3 eV, the lowest energy that is looked at, so no onset is given. It is over 1 at the plasmon, so no clear window, in which it would stay under 1, opens there.", "At 633 nm, by axis, ε is −5.1 + 2.7i across c and −6.6 + 9.6i along c. Depending on the polarisation, it reflects 71% across c and 60% along c, a contrast of 11 points.", "Between 0.5 and 5 eV, a small sphere of it in water absorbs with its most prominent peak at 2.15 eV, where its cross-section for each volume is 78 μm² per μm³ and ε is −3.1 + 2.2i for the polarisation that absorbs most. The sphere's plasmon needs ε₁ near −3.5 and a small ε₂.", "From 0.81 eV to 1.24 eV the crystal is hyperbolic: ε₁ is negative for one polarisation and positive for another, and in both larger in size than ε₂. The loss matters least at 1.04 eV, where ε is −29 + 9.8i across c and 22 + 5.8i along c. Its lower end is set by the positive ε₁, and just beyond it ε is 4.6 + 5.2i along c. Its upper end is set by the positive ε₁, and just beyond it ε is 33 + 34i along c."]}, "run_times": {"this_property": ["r²SCAN single point with independent-particle optics (16 atoms, 6×6×6 k-mesh, 231 bands, k·p interpolation between the k-points): 3.4 min on 4 vCPUs (AMD EPYC)."]}}